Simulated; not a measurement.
{"material": "amorphous SiO₂/largely crystalline HfO₂ with an oxide layer of 50% Al and 50% Ca", "family": "dipole layers between amorphous silica and largely crystalline hafnia", "design": {"dopant": "Ca", "codopant": "Al", "share": 50}, "added_cations_1e14_per_cm2": {"Al": 3.63, "Ca": 3.63}, "method": "Learned potentials made this structure. NEP89 quenched the two films, and PET-MAD relaxed them, and then, with every mass set to 25 u, melted the middle of the stack at 5000 K, held it at 3200 K for 4.5 ps, cooled it to 1400 K in 9 ps and then to 100 K, and relaxed it. r²SCAN at 500 eV (PAW, Γ point, dipole correction) then relaxed it for up to 12 steps, towards 0.12 eV/Å. Atoms tagged 0 stayed where the potentials put them, and those tagged 2 moved as one body. The undoped stacks' and crystalline oxides' values were calculated beforehand in the DFT code, with the same PAW files. A threshold shift is the vacuum step of a blank, which is the same stack with a layer of HfO₂, less this stack's.", "check_against_measurements": "This method missed its check: for six elements, differences between mean shifts were 0.32 V off, where 0.25 was allowed and predicting no change gives 0.44. That supports a large change's direction, and not its size. The other quantities are unchecked. Measured with Al alone, in other stacks: +40 mV for each 10¹⁴/cm² (Suarez-Segovia et al., IEEE Electron Device Letters), and +0.12 V for 0.56 nm of its oxide (Zheng et al., IEEE Transactions on Electron Devices, 2022). No measured shift was compared for Ca.", "limits": "There is no silicon channel, gate metal or fixed charge, and the layer was put at the interface by hand. The potentials have no explicit long-range electrostatics. PET-MAD's energies favour large dipoles more than r²SCAN's do, so it probably exaggerates differences between layers. The slab's free faces can set its gap. The melt's height is fixed by an assumed volume for each oxide, which the added thickness mostly repeats.", "note": "This is one small glass. Its step scatters from glass to glass by 0.6 to 1.2 V, depending on the layer, so only the mean of many is a prediction. A state's shares are as the DFT code divides it among the atoms, and another division would give other shares.", "zero_of_the_shifts": "The blank only adds HfO₂ to HfO₂, which should shift nothing, yet its vacuum step lies 0.26 ± 0.05 V from that of the stack with no layer, for an unknown cause. So the zero of these shifts is unsure by about that much, and those from the blank were mostly more negative than the measured ones.", "threshold_shift_of_all_cells_V": {"mean": -0.407, "standard_error": 0.08, "cells": 128, "mean_from_the_stack_with_no_layer": -0.143}, "r2SCAN": {"vacuum_step_hafnia_less_silica_eV": 1.659, "slab_gap_eV": 2.716, "highest_filled_state_shares": {"O": 0.95, "Si": 0.0, "Hf": 0.04, "Al": 0.0, "Ca": 0.0}, "lowest_empty_state_shares": {"O": 0.68, "Si": 0.24, "Hf": 0.0, "Al": 0.0, "Ca": 0.08}, "threshold_shift_V": -3.159, "largest_force_left_eV_per_angstrom": 0.131, "dopants": {"Al": {"effective_coordination_number": 3.86, "oxygen_bond_angstrom": 1.768, "share_of_its_oxygens_on_Si": 0.5, "share_of_its_oxygens_on_Hf": 0.5}, "Ca": {"effective_coordination_number": 4.67, "oxygen_bond_angstrom": 2.316, "share_of_its_oxygens_on_Si": 0.5, "share_of_its_oxygens_on_Hf": 0.61}}, "Si_O_Si_bridges": 41, "oxygens_on_one_Si": 15, "O_O_bonds": 0}, "structure_from_the_learned_potentials": {"cell_angstrom": [10.5, 10.5, 29.0], "elements": "O Si O O O O Si O O O Si O O O Si O O Si O Si O Si O O O Si O Si Si O Si Si O O O O Si O O O O O Si O O O O O Si Si Si Si O O O O O O O O Si O O Si Si Si O O Si O Si O O Hf O Hf Hf Hf Hf O Hf O Hf Hf O O Hf O Hf O Hf O Hf O O Hf O O O Hf O Hf O O O O O O O O O O Hf O O O O O O O O O O O Hf Hf Hf O Hf O O Hf O O O O Hf O Hf O Hf O O O Al O O O O Ca O Ca Ca O Al O Ca O O Al O Al", "tags": "010100001001101001000101011101000010001111011110110101011011111010010011112211221221121212112222111112212221122121222111122212211112121112222121111111111111111111", "positions_angstrom": [[2.121, 7.28, 5.442], [5.961, 8.217, 10.101], [10.264, 1.556, 8.177], [1.847, 9.982, 14.681], [2.691, 8.242, 7.932], [8.355, 8.876, 6.997], [4.831, 10.38, 6.326], [0.05, 10.174, 6.216], [7.887, 2.722, 14.765], [6.27, 8.581, 8.565], [0.687, 0.964, 6.953], [7.133, 7.266, 10.737], [1.671, 2.718, 9.9], [10.127, 7.461, 5.813], [0.775, 7.803, 11.723], [0.096, 8.623, 8.229], [5.405, 4.219, 6.592], [4.621, 5.821, 10.256], [1.073, 3.748, 7.782], [0.381, 2.865, 8.936], [3.674, 9.359, 5.747], [8.916, 2.242, 11.078], [3.021, 3.514, 5.919], [4.517, 7.468, 10.257], [0.8, 4.905, 5.458], [8.224, 5.096, 16.578], [7.946, 6.597, 17.073], [5.302, 9.56, 16.394], [0.868, 6.426, 6.026], [3.257, 4.94, 10.258], [1.425, 3.586, 6.207], [3.498, 0.993, 8.548], [4.831, 1.484, 5.852], [4.603, 10.494, 7.918], [5.912, 9.694, 10.74], [6.742, 6.724, 6.835], [9.913, 8.779, 6.767], [4.023, 2.496, 8.15], [3.458, 0.724, 10.111], [1.395, 5.459, 14.257], [7.543, 10.328, 12.548], [8.118, 2.877, 12.266], [6.857, 8.356, 7.079], [1.343, 4.29, 11.897], [2.115, 8.096, 12.548], [9.611, 3.207, 9.911], [5.463, 5.486, 11.585], [1.055, 6.288, 7.645], [0.489, 5.11, 12.993], [8.304, 3.96, 13.702], [1.317, 7.613, 8.535], [6.78, 6.346, 12.137], [0.813, 2.128, 5.804], [7.776, 5.228, 12.652], [2.126, 0.716, 7.696], [3.542, 0.241, 12.68], [3.311, 2.693, 11.845], [6.137, 9.443, 6.083], [7.815, 1.149, 10.279], [1.22, 7.515, 10.131], [4.011, 1.245, 11.554], [9.965, 1.06, 11.49], [3.114, 3.855, 17.511], [5.452, 5.758, 7.205], [6.712, 0.476, 11.304], [3.242, 7.932, 6.414], [4.287, 6.706, 6.599], [5.585, 1.57, 11.58], [4.372, 2.923, 6.607], [5.309, 5.519, 8.812], [2.449, 3.717, 10.933], [6.464, 7.541, 13.176], [0.356, 7.994, 15.779], [8.785, 8.248, 19.634], [2.628, 3.486, 21.537], [4.378, 4.9, 22.023], [3.269, 9.038, 13.904], [9.671, 3.965, 19.241], [4.378, 10.147, 22.036], [6.132, 6.012, 21.742], [6.236, 0.047, 19.178], [9.627, 3.482, 21.541], [0.878, 4.897, 22.023], [3.688, 1.992, 16.719], [5.97, 1.983, 18.666], [2.628, 0.76, 21.74], [0.523, 7.415, 17.789], [4.377, 8.773, 23.508], [9.97, 0.777, 18.572], [7.874, 3.525, 23.495], [2.509, 3.36, 19.39], [2.27, 8.082, 18.394], [9.629, 2.231, 23.125], [2.627, 8.734, 21.553], [4.375, 3.528, 23.494], [0.879, 10.146, 22.036], [9.63, 4.574, 17.271], [8.141, 10.328, 19.898], [0.616, 2.503, 18.71], [10.434, 10.033, 15.671], [5.526, 9.526, 14.746], [7.88, 4.898, 22.026], [0.878, 6.332, 23.553], [8.61, 2.298, 18.741], [4.379, 1.089, 23.553], [6.125, 3.488, 21.539], [6.126, 8.735, 21.553], [1.54, 5.987, 16.808], [7.857, 4.75, 19.904], [0.879, 1.088, 23.554], [0.881, 3.526, 23.493], [1.102, 0.107, 17.297], [2.628, 7.479, 23.132], [4.277, 4.318, 19.935], [7.884, 6.332, 23.556], [9.628, 0.755, 21.745], [6.13, 0.76, 21.742], [9.709, 9.051, 18.105], [3.207, 7.494, 15.137], [6.534, 10.357, 17.148], [0.885, 10.327, 19.892], [9.63, 6.01, 21.738], [9.626, 8.731, 21.551], [4.378, 6.333, 23.552], [6.132, 3.986, 19.195], [7.877, 10.145, 22.038], [6.129, 2.236, 23.123], [8.731, 9.236, 14.372], [2.542, 10.064, 18.779], [1.0, 4.679, 19.891], [5.304, 8.029, 16.91], [2.629, 2.236, 23.122], [4.428, 10.022, 19.798], [2.627, 6.012, 21.738], [3.915, 10.301, 16.838], [10.246, 0.739, 14.081], [7.326, 2.031, 16.543], [7.879, 1.086, 23.558], [9.63, 7.478, 23.132], [0.878, 8.773, 23.508], [6.13, 7.481, 23.134], [5.443, 2.045, 15.903], [7.874, 8.772, 23.509], [6.918, 8.282, 19.049], [1.608, 6.85, 15.256], [3.093, 1.553, 18.703], [9.863, 6.658, 19.182], [10.181, 9.027, 11.766], [9.116, 0.803, 16.67], [1.028, 3.892, 16.168], [7.139, 3.983, 17.182], [9.562, 10.069, 9.862], [1.68, 1.519, 13.489], [9.975, 3.991, 13.529], [6.493, 7.124, 17.835], [5.6, 5.738, 18.322], [3.666, 6.373, 17.441], [0.007, 6.472, 12.255], [2.362, 2.316, 15.352], [9.372, 10.277, 12.944], [8.28, 5.107, 14.988], [7.061, 9.013, 13.883]]}, "structure_after_r2SCAN": {"cell_angstrom": [10.5, 10.5, 29.0], "elements": "O Si O O O O Si O O O Si O O O Si O O Si O Si O Si O O O Si O Si Si O Si Si O O O O Si O O O O O Si O O O O O Si Si Si Si O O O O O O O O Si O O Si Si Si O O Si O Si O O Hf O Hf Hf Hf Hf O Hf O Hf Hf O O Hf O Hf O Hf O Hf O O Hf O O O Hf O Hf O O O O O O O O O O Hf O O O O O O O O O O O Hf Hf Hf O Hf O O Hf O O O O Hf O Hf O Hf O O O Al O O O O Ca O Ca Ca O Al O Ca O O Al O Al", "tags": "010100001001101001000101011101000010001111011110110101011011111010010011112211221221121212112222111112212221122121222111122212211112121112222121111111111111111111", "positions_angstrom": [[2.121, 7.28, 5.442], [5.94, 8.226, 10.102], [10.264, 1.556, 8.177], [1.845, 10.108, 14.716], [2.691, 8.242, 7.932], [8.355, 8.876, 6.997], [4.831, 10.38, 6.326], [0.05, 10.174, 6.216], [7.738, 2.793, 14.556], [6.27, 8.581, 8.565], [0.687, 0.964, 6.953], [7.056, 7.23, 10.755], [1.629, 2.779, 9.949], [10.127, 7.461, 5.813], [0.739, 7.848, 11.74], [0.096, 8.623, 8.229], [5.405, 4.219, 6.592], [4.566, 5.86, 10.219], [1.073, 3.748, 7.782], [0.381, 2.865, 8.936], [3.674, 9.359, 5.747], [8.925, 2.286, 11.046], [3.021, 3.514, 5.919], [4.476, 7.503, 10.196], [0.8, 4.905, 5.458], [8.393, 5.325, 16.408], [7.876, 6.836, 16.58], [5.253, 9.741, 16.354], [0.868, 6.426, 6.026], [3.21, 4.99, 10.086], [1.425, 3.586, 6.207], [3.498, 0.993, 8.548], [4.831, 1.484, 5.852], [4.603, 10.494, 7.918], [5.919, 9.696, 10.737], [6.742, 6.724, 6.835], [9.913, 8.779, 6.767], [4.023, 2.496, 8.15], [3.419, 0.743, 10.105], [1.158, 5.561, 14.299], [7.52, 10.331, 12.571], [7.975, 2.957, 12.092], [6.857, 8.356, 7.079], [1.567, 4.523, 11.96], [2.064, 8.171, 12.556], [9.577, 3.249, 9.836], [5.338, 5.511, 11.582], [1.055, 6.288, 7.645], [0.454, 5.166, 12.932], [8.325, 3.967, 13.557], [1.317, 7.613, 8.535], [6.641, 6.368, 12.168], [0.813, 2.128, 5.804], [7.628, 5.29, 12.756], [2.126, 0.716, 7.696], [3.466, 0.356, 12.655], [3.399, 2.8, 11.744], [6.137, 9.443, 6.083], [7.886, 1.088, 10.271], [1.206, 7.596, 10.134], [4.011, 1.315, 11.53], [10.054, 1.213, 11.51], [3.256, 4.054, 17.393], [5.452, 5.758, 7.205], [6.746, 0.472, 11.294], [3.242, 7.932, 6.414], [4.287, 6.706, 6.599], [5.597, 1.557, 11.514], [4.372, 2.923, 6.607], [5.309, 5.519, 8.812], [2.472, 3.809, 10.906], [6.289, 7.592, 13.157], [0.462, 8.107, 15.766], [9.011, 8.718, 19.518], [2.805, 3.956, 21.442], [4.555, 5.37, 21.928], [3.239, 9.172, 13.895], [9.835, 4.502, 19.274], [4.555, 10.618, 21.941], [6.309, 6.482, 21.648], [6.382, 0.256, 19.053], [9.804, 3.953, 21.446], [1.055, 5.368, 21.928], [3.547, 2.164, 16.614], [6.261, 2.2, 18.52], [2.805, 1.23, 21.645], [0.602, 7.435, 17.734], [4.554, 9.244, 23.413], [10.082, 1.344, 18.583], [8.051, 3.995, 23.4], [2.691, 3.682, 19.306], [2.26, 8.329, 18.346], [9.806, 2.702, 23.03], [2.804, 9.204, 21.458], [4.551, 3.998, 23.399], [1.056, 10.616, 21.941], [9.775, 5.193, 17.301], [8.302, 10.721, 19.769], [0.752, 3.037, 18.458], [10.514, 10.156, 15.89], [5.417, 9.642, 14.698], [8.057, 5.368, 21.931], [1.054, 6.802, 23.459], [8.825, 2.802, 19.087], [4.556, 1.559, 23.458], [6.302, 3.958, 21.444], [6.302, 9.206, 21.458], [1.754, 6.124, 16.77], [7.98, 5.222, 19.829], [1.056, 1.558, 23.46], [1.058, 3.997, 23.398], [1.222, 0.52, 17.253], [2.805, 7.949, 23.037], [4.47, 4.63, 19.786], [8.06, 6.802, 23.461], [9.805, 1.225, 21.65], [6.307, 1.231, 21.647], [9.92, 9.253, 17.871], [3.27, 7.566, 15.004], [6.52, 10.572, 16.986], [0.941, 10.722, 19.805], [9.806, 6.48, 21.643], [9.803, 9.202, 21.456], [4.555, 6.803, 23.457], [6.374, 4.236, 19.138], [8.054, 10.616, 21.943], [6.305, 2.706, 23.028], [8.579, 9.181, 14.463], [2.628, 10.295, 18.772], [1.237, 5.144, 19.777], [5.317, 8.241, 16.934], [2.806, 2.707, 23.027], [4.56, 10.362, 19.696], [2.804, 6.482, 21.643], [3.878, 10.471, 16.808], [10.134, 0.712, 14.185], [7.207, 2.206, 16.375], [8.055, 1.557, 23.463], [9.807, 7.948, 23.037], [1.055, 9.244, 23.413], [6.307, 7.951, 23.039], [5.313, 2.252, 15.828], [8.05, 9.242, 23.414], [7.163, 8.584, 18.856], [1.682, 6.934, 15.211], [3.153, 1.822, 18.675], [9.844, 6.987, 19.182], [10.142, 9.073, 11.842], [9.107, 1.167, 16.793], [1.008, 4.074, 16.242], [7.406, 4.14, 17.041], [9.738, 10.162, 9.968], [1.487, 1.601, 13.443], [9.958, 3.918, 13.081], [6.668, 7.376, 17.69], [5.865, 5.948, 18.202], [3.818, 6.506, 17.506], [-0.059, 6.506, 12.166], [2.24, 2.529, 15.23], [9.28, 10.159, 13.135], [8.779, 4.986, 14.894], [6.942, 9.012, 13.92]]}, "run_times": ["melt and quench of 2 cells with the learned potential PET-MAD, 64 runs (162 atoms): 1,917 to 4,628 s each on 4 vCPUs (AMD EPYC, Intel Xeon).", "r²SCAN relaxation, 128 runs (162 atoms): 103 to 1,247 s each on 16 vCPUs (AMD EPYC, Intel Xeon).", "HSE06 single point, 4 runs (162 atoms): 404 to 486 s each on 16 vCPUs (AMD EPYC)."]}